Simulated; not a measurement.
{"formula": "C9H8N2O", "space_group": "P-1", "property": "electric field gradients and quadrupole couplings", "method": {"name": "r²SCAN+rVV10", "program": "dft", "known_error": "In our tests on 74 crystals, 83 quadrupole couplings of various elements lay typically 10% from the measured ones, and within 25% four times in five, though small ones can be far off."}, "notes": ["The gradients are for atoms at rest. Vzz is the tensor's principal value of largest size. A coupling is the size of eQVzz/h, for the isotope's tabulated quadrupole moment Q (Stone, IAEA, INDC(NDS)-0833, 2021). A site's number counts its element's sites in the structure's order.", "Our tests had no ²H, and no ¹⁴N in a molecule. Where water or a CH₃, NH₃ or NH₄ group turns, a measured coupling is an average, and can be far smaller.", "The remaining notes are on the crystal's structure and ground state.", "In a crystal of molecules, the gap in r²SCAN+rVV10 was typically 35 to 45% narrower than by G₀W₀ in our tests."], "structure": {"cell": {"a": 5.504, "b": 6.929, "c": 10.215, "alpha": 95.79, "beta": 94.74, "gamma": 110.02}, "sites": [["C", "2i", 0.0282, 0.2447, 0.3365], ["C", "2i", 0.0222, 0.6581, 0.7819], ["C", "2i", 0.184, 0.5292, 0.7707], ["C", "2i", 0.3414, 0.8612, 0.3265], ["C", "2i", 0.3744, 0.3122, 0.8241], ["C", "2i", 0.374, 0.9035, 0.1956], ["C", "2i", 0.4078, 0.357, 0.6927], ["C", "2i", 0.448, 0.7313, 0.384], ["C", "2i", 0.4834, 0.1819, 0.882], ["H", "2i", 0.0163, 0.3325, 0.4288], ["H", "2i", 0.1187, 0.9113, 0.6724], ["H", "2i", 0.2202, 0.2323, 0.3371], ["H", "2i", 0.1574, 0.4183, 0.9592], ["H", "2i", 0.2254, 0.9292, 0.3829], ["H", "2i", 0.2813, 1.0034, 0.1546], ["H", "2i", 0.4156, 0.6931, 0.4831], ["H", "2i", 0.4601, 0.1521, 0.9831], ["O", "2i", 0.0681, 0.3172, 0.1142], ["N", "2i", 0.2322, 0.4255, 0.8708], ["N", "2i", 0.2877, 0.4931, 0.6627]], "relaxed_in": "r²SCAN+rVV10", "starting_structure": "a measured one from the Crystallography Open Database"}, "values": {"sites": {"C1": {"Vzz_1e21_V_per_m2": 0.97, "asymmetry": 0.79}, "C2": {"Vzz_1e21_V_per_m2": 4.98, "asymmetry": 0.27}, "C3": {"Vzz_1e21_V_per_m2": -2.06, "asymmetry": 0.05}, "C4": {"Vzz_1e21_V_per_m2": 2.65, "asymmetry": 0.14}, "C5": {"Vzz_1e21_V_per_m2": -2.77, "asymmetry": 0.23}, "C6": {"Vzz_1e21_V_per_m2": 2.84, "asymmetry": 0.03}, "C7": {"Vzz_1e21_V_per_m2": -2.09, "asymmetry": 0.66}, "C8": {"Vzz_1e21_V_per_m2": 3.03, "asymmetry": 0.22}, "C9": {"Vzz_1e21_V_per_m2": 2.14, "asymmetry": 0.36}, "H1": {"Vzz_1e21_V_per_m2": 2.77, "asymmetry": 0.03, "isotope": "2H", "quadrupole_coupling_size_MHz": 0.191, "highest_NQR_line_MHz": 0.145}, "H2": {"Vzz_1e21_V_per_m2": 2.75, "asymmetry": 0.03, "isotope": "2H", "quadrupole_coupling_size_MHz": 0.19, "highest_NQR_line_MHz": 0.144}, "H3": {"Vzz_1e21_V_per_m2": 2.8, "asymmetry": 0.03, "isotope": "2H", "quadrupole_coupling_size_MHz": 0.194, "highest_NQR_line_MHz": 0.147}, "H4": {"Vzz_1e21_V_per_m2": 3.02, "asymmetry": 0.14, "isotope": "2H", "quadrupole_coupling_size_MHz": 0.209, "highest_NQR_line_MHz": 0.164}, "H5": {"Vzz_1e21_V_per_m2": 2.9, "asymmetry": 0.07, "isotope": "2H", "quadrupole_coupling_size_MHz": 0.201, "highest_NQR_line_MHz": 0.154}, "H6": {"Vzz_1e21_V_per_m2": 2.82, "asymmetry": 0.08, "isotope": "2H", "quadrupole_coupling_size_MHz": 0.195, "highest_NQR_line_MHz": 0.15}, "H7": {"Vzz_1e21_V_per_m2": 2.72, "asymmetry": 0.06, "isotope": "2H", "quadrupole_coupling_size_MHz": 0.188, "highest_NQR_line_MHz": 0.143}, "H8": {"Vzz_1e21_V_per_m2": 2.92, "asymmetry": 0.07, "isotope": "2H", "quadrupole_coupling_size_MHz": 0.202, "highest_NQR_line_MHz": 0.155}, "O": {"Vzz_1e21_V_per_m2": -17.0, "asymmetry": 0.13, "isotope": "17O", "quadrupole_coupling_size_MHz": 10.5, "highest_NQR_line_MHz": 3.15}, "N1": {"Vzz_1e21_V_per_m2": -5.0, "asymmetry": 0.45, "Vzz_axis": "at 88° to the line to its nearest atom, an H", "isotope": "14N", "quadrupole_coupling_size_MHz": 2.47, "highest_NQR_line_MHz": 2.13}, "N2": {"Vzz_1e21_V_per_m2": -8.03, "asymmetry": 0.06, "Vzz_axis": "at 52° to its shortest bond (to C)", "isotope": "14N", "quadrupole_coupling_size_MHz": 3.97, "highest_NQR_line_MHz": 3.04}}}, "ground_state": {"method": "r²SCAN+rVV10", "program": "dft", "energy_above_hull_meV_per_atom": 180, "magnetic_order": "none"}, "notes_on_the_results": {"notes": ["By Löwdin's projections, N1's p orbital along the axis of Vzz holds 1.51 electrons, and the two across it 1.25 each on average; N2's p orbital along the axis of Vzz holds 1.57 electrons, and the two across it 1.17 each on average. These counts move charge from anions to cations, so they compare only between sites with like neighbours, and to about 0.03 electron. In our tests such counts followed large changes of a gradient, but not always those of about 10%.", "The remaining notes are on the crystal's structure and ground state.", "Its volume ends 8% smaller than in the measured structure from which it began. The calculation leaves out thermal and zero-point expansion."]}, "run_times": {"this_property": ["r²SCAN+rVV10 single point with electric field gradients (40 atoms, 120 k-points): 15 s on 16 vCPUs (AMD EPYC).", "r²SCAN+rVV10 single point (40 atoms, 120 k-points): 23 s on 16 vCPUs (AMD EPYC).", "Together these used 10 vCPU-minutes."]}}